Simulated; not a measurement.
{"formula": "Ca2Mg2Bi3", "space_group": "C2/m", "property": "refractive index and optical absorption", "method": {"name": "r²SCAN with spin–orbit coupling, by independent particles, with the shift that would give HSE06's gap without the coupling, and without excitons, local fields or phonons", "program": "dft"}, "notes": ["Optical spectrum by independent particles, in the DFT code with r²SCAN and spin–orbit coupling, on the structure that r²SCAN+rVV10 relaxed, without excitons, local fields or phonons. Each transition is smeared by 0.1 eV, which limits how well an onset is placed.", "The remaining notes are on the crystal's structure and ground state.", "The ground state's two gaps alone don't show whether spin–orbit coupling has inverted the bands.", "Without spin–orbit coupling, the gap in r²SCAN+rVV10 of a compound of Pb, Bi or Po can be far wider than the real one, as it is in PbTe and Bi₂Te₃.", "With spin–orbit coupling a gap in r²SCAN+rVV10 is usually too narrow, unless the bands are inverted, so it needn't be nearer the real one than the gap without."], "caution": "Some of these results are doubtful; see the notes after them.", "structure": {"cell": {"a": 16.977, "b": 4.728, "c": 12.895, "beta": 125.4}, "sites": [["Ca", "4i", 0.1077, 0, 0.4586], ["Ca", "4i", 0.2351, 0, 0.828], ["Mg", "4i", 0.0829, 0, 0.1588], ["Mg", "4i", 0.4508, 0, 0.1824], ["Bi", "4i", 0.132, 0, 0.9779], ["Bi", "4i", 0.3408, 0, 0.6773], ["Bi", "4i", 0.4033, 0, 0.3702]], "relaxed_in": "r²SCAN+rVV10", "starting_structure": "a calculated one from the Alexandria database"}, "values": {"refractive_index_at_589_nm": null, "onset_of_direct_absorption_at_1_per_μm_eV": null}, "ground_state": {"method": "r²SCAN+rVV10", "program": "dft", "energy_above_hull_meV_per_atom": 25, "magnetic_order": "none"}, "notes_on_the_results": {"notes": ["Since the unshifted direct gap with the coupling is so narrow, none of the figures in these notes is given as a value.", "Every transition is moved up by 0.12 eV, which without the coupling would make the least direct gap 0.61 eV, as in HSE06. The coupling narrows r²SCAN's least direct gap by 0.38 eV, to 0.11 eV, which the shift makes 0.23 eV. It narrows r²SCAN's band gap by 0.31 eV, and the same change turns the 0.52 eV in HSE06 into 0.21 eV.", "Averaged over polarisations, absorption reaches 1 per μm (10⁴ cm⁻¹) at 0.29 eV, which is 0.08 eV above the band gap of 0.21 eV, and 10 per μm at 1.18 eV. At 589 nm (2.10 eV) it is 22 per μm.", "Some polarisation reaches 1 per μm at 0.25 eV, and at 0.43 eV all of them do, a spread of 0.18 eV. The first polarisation lies along b and the last at 25° from c, 90° apart. In between, the strongest absorption falls back to 1.5 per μm, at 0.42 eV.", "Up to 7 eV, the mean ε₂, smoothed by 0.1 eV, has a peak of 17 at 3.3 eV.", "With the ions held, the mean permittivity is 17.03 in the static limit, for a long-wave index of 4.13 and a birefringence of 0.793. At 589 nm the mean refractive index is 3.95 (3.73 at 48° from c, 3.79 along b and 4.32 at 13° from a), with a birefringence of 0.591. That photon's energy lies above the direct gap, so the index there is the real part of a complex one, and can change fast with the wavelength. The mean index rises by 0.2409 from 656 to 486 nm, for an Abbe number of 12.2, which doesn't count, since the crystal absorbs at or near those wavelengths.", "Sunlight (AM1.5G) offers 69.0 mA/cm² above the band gap of 0.21 eV, of which a film 500 nm thick on a mirror, with no reflection at its front, absorbs 67.8. With only the radiative loss of a perfect absorber with that gap, the film's efficiency would be 1.8%.", "Without the coupling, by the same functional and shift, absorption would reach 1 per μm at 0.74 eV, which is 0.22 eV above its band gap of 0.52 eV; at 589 nm the absorption would be 18 per μm and the index 4.01; the film's efficiency would be 13.3%.", "The shift exceeds the unshifted direct gap with the coupling, so the strength of the absorption near the edge is uncertain. With the coupling the unshifted direct gap is under 0.15 eV. In this sum one k-point at so narrow a gap stands for its whole cell of the mesh, or is missed, so the absorption near the edge and the permittivity can be out several times over."], "on_the_method": {"known_error": "Our tests don't cover a spectrum that fails its checks."}}, "run_times": {"this_property": ["r²SCAN single point (14 atoms, 24 k-points): 14 s on 4 vCPUs (AMD EPYC).", "r²SCAN single point (14 atoms, 108 k-points): 9 s on 16 vCPUs (AMD EPYC).", "r²SCAN single point with band energies, 4 runs (14 atoms, 81 k-points): from 10 s (bands at 20 k-points) to 19 s (bands at 116 k-points) on 16 vCPUs (AMD EPYC), summing to 55 s.", "HSE06 single point with band energies (14 atoms, 54 k-points, bands at 8 k-points): 31 s on 32 vCPUs (AMD EPYC).", "r²SCAN+SOC single point with band energies (14 atoms, 40 k-points, with a search for the band edges over many further k-points): 57 s on 16 vCPUs (AMD EPYC).", "r²SCAN+SOC ground state and band symmetries (14 atoms, 6×6×6 k-mesh): 4.5 min on 16 vCPUs (AMD EPYC).", "r²SCAN+SOC single point with independent-particle optics (14 atoms, 81 k-points, 648-point k-mesh for the optics, 358 bands): 11 min on 16 vCPUs (AMD EPYC).", "r²SCAN single point with independent-particle optics, 2 runs (14 atoms, 179 bands): 46 s (108 k-points, k·p interpolation between the k-points) and 66 s (81 k-points, 648-point k-mesh for the optics) on 16 vCPUs (AMD EPYC).", "Together these used 5.5 vCPU-hours."]}}